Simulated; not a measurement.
{"formula": "RbVO2(HPO4)", "space_group": "Pbca", "property": "relaxed structure and formation energy", "method": {"name": "r²SCAN", "program": "dft", "known_error": "On oxides and halides in our tests, it missed measured formation enthalpies by 0.07 eV per atom and volumes by 1% on average. Its competing phases and elements may have used any of our builds. Put on one zero, their energies agreed within 0.13 meV per atom in nine of ten, but about one magnetic run in fifty ended in another state."}, "notes": ["The hull is built from a list of measured and predicted phases of these elements, in the same method. Most of those were relaxed by a learned potential and then loosely by DFT, which in a few left the potential's cell as it was.", "In our tests the cohesive energies of 22 transition metals missed by 0.4 eV per atom on average, and a compound carries its elements' errors in proportion.", "A label such as O1 counts that element's sites, in the structure's order.", "Our list of phases has no other structure of this formula, so none was compared.", "In a chromate or an alkali metal's vanadate, the gap in r²SCAN can be too wide, as four were by 15 to 23% in our tests."], "structure": {"cell": {"a": 6.739, "b": 9.41, "c": 17.537}, "sites": [["Rb", "8c", 0.2332, 0.1885, 0.1039], ["V", "8c", 0.0195, 0.5441, 0.7575], ["H", "8c", 0.2237, 0.1056, 0.4509], ["P", "8c", 0.2039, 0.1069, 0.9023], ["O", "8c", 0.0263, 0.1233, 0.2697], ["O", "8c", 0.0331, 0.0528, 0.8512], ["O", "8c", 0.1022, 0.6167, 0.8549], ["O", "8c", 0.1521, 0.2434, 0.9415], ["O", "8c", 0.2229, 0.0981, 0.7253], ["O", "8c", 0.2361, -0.006, 0.9669]], "relaxed_in": "r²SCAN", "before_relaxation": {"source": "a calculated one from the Materials Project", "space_group": "Pbca", "cell": {"a": 6.867, "b": 9.5, "c": 17.924}, "sites": [["Rb", "8c", 0.2272, 0.1907, 0.1025], ["V", "8c", 0.0245, 0.548, 0.7564], ["H", "8c", 0.2186, 0.1003, 0.4486], ["P", "8c", 0.2048, 0.112, 0.9001], ["O", "8c", 0.0334, 0.1213, 0.2704], ["O", "8c", 0.0358, 0.0542, 0.8508], ["O", "8c", 0.1048, 0.6248, 0.8527], ["O", "8c", 0.1508, 0.2477, 0.9389], ["O", "8c", 0.2214, 0.0992, 0.7239], ["O", "8c", 0.2423, 0.0001, 0.9641]]}}, "values": {"formation_energy_eV_per_atom": -2.298, "energy_above_hull_meV_per_atom": 0, "cohesive_energy_eV_per_atom": 5.12, "band_gap_eV": 2.59, "gap_is_direct": true, "least_direct_gap_eV": 2.59, "density_g_per_cm3": 3.16, "volume_Å3_per_atom": 13.9, "magnetic_order": "none", "dimensions_of_bonding": 3, "is_polar": false, "nearest_neighbours_Å": {"H–O": 1.01, "P–O": 1.5, "V–O": 1.59, "Rb–O": 2.93}, "neighbours": {"Rb": "10 O at 2.93 to 3.45 Å [2 more O at 3.75 to 3.81 Å]", "V": "5 O at 1.59 to 1.94 Å [VO₅ square pyramid]", "H": "1 O at 1.01 Å, facing 1 O at 1.51 Å (O–H···O 170°)", "P": "4 O at 1.50 to 1.57 Å", "O1": "1 V at 1.59 Å and 2 Rb at 3.03 and 3.28 Å", "O2": "1 P at 1.54 Å, 1 V at 1.94 Å (P–O–V 136°) and 2 Rb at 3.00 and 3.26 Å", "O3": "1 P at 1.55 Å, 1 V at 1.92 Å (P–O–V 134°) and 1 Rb at 3.00 Å", "O4": "1 P at 1.50 Å and 2 Rb at 2.95 and 3.00 Å", "O5": "2 V at 1.74 and 1.89 Å (137° apart) and 2 Rb at 2.93 and 3.45 Å", "O6": "1 H at 1.01 Å, 1 P at 1.57 Å and 1 Rb at 3.02 Å"}, "shortest_distances_of_other_pairs_Å": {"V–V": 3.38, "Rb–P": 3.62, "Rb–V": 3.76}, "lowest_mixture_of_other_formulas": [{"formula": "RbH2PO4", "space_group": "Fdd2", "share_of_atoms": 0.4, "formation_energy_eV_per_atom": -1.96, "structure_is_from": "the Materials Project"}, {"formula": "Rb3V5O14", "space_group": "P31m", "share_of_atoms": 0.275, "formation_energy_eV_per_atom": -2.55, "structure_is_from": "the Materials Project"}, {"formula": "VO(PO4)", "space_group": "P4/n", "share_of_atoms": 0.175, "formation_energy_eV_per_atom": -2.433, "structure_is_from": "the Materials Project"}, {"formula": "RbVO(P2O7)", "space_group": "P2_1/c", "share_of_atoms": 0.15, "formation_energy_eV_per_atom": -2.453, "structure_is_from": "the Materials Project"}], "energy_above_that_mixture_meV_per_atom": -19}, "notes_on_the_results": {"notes": ["DFT reaches this structure both by itself and after a learned potential has taken the relaxation's first steps. No distortion of lower symmetry was looked for, except any that an order of spins or orbitals brings, so the crystal may be unstable against one.", "Through its 5 O, V shares corners with 2 V (V–O–V 137°) and 2 P. Through its 4 O, P shares corners with 2 V. That count leaves out Rb.", "The formation energy is relative to bcc Rb, bcc V, H₂ molecules, black P (measured enthalpies usually start from red P or else from white P, which lies higher) and O₂ molecules.", "The relaxed crystal is itself among the listed phases, one from the Materials Project, and the Materials Project or the COD lists a sample in its space group.", "No moments survive from a start with parallel spins.", "The band gap is direct, at Γ."]}, "run_times": {"relaxation_and_ground_state": ["The learned potential PET-OMat, first guess at the structure, which DFT may not use (80 atoms): 28 s on 4 vCPUs (AMD EPYC).", "r²SCAN single point, 3 runs (80 atoms): from 19 s to 38 s (both of those: 8 k-points, spin-polarised) on 16 vCPUs, summing to 80 s.", "r²SCAN relaxation, 2 runs (80 atoms, 9 steps): 26 s (8 k-points) and 47 s (6 k-points) on 16 vCPUs.", "r²SCAN single point with band energies, 2 runs (80 atoms, 8 k-points): 19 s (bands at 12 k-points) and 71 s (bands at 24 k-points) on 16 vCPUs.", "Together these used 67 vCPU-minutes."]}}